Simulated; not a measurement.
{"formula": "Pd3Pb", "space_group": "Pm-3m", "property": "relaxed structure and ground state", "method": {"name": "revPBE+D3", "program": "dft", "in_general": "The crystal is relaxed with density functional theory in a plane-wave PAW code, using revPBE+D3, with spin. That is revPBE, a GGA functional, with the D3(BJ) correction for dispersion forces. DFT starts from a learned potential's guess (PET-MAD or PET-OMat) where that lies near the starting structure, and from the starting structure too where the guess goes far. A few collinear magnetic orders are tried wherever a moment survives, and the relaxation keeps the starting symmetry unless such an order lowers it. All this is at 0 K, for perfectly ordered crystals, without zero-point energy, spin–orbit coupling or a Hubbard U."}, "values": {"volume_Å3_per_atom": 16.32, "density_g_per_cm3": 13.39, "formation_energy_eV_per_atom": -0.324, "band_gap_eV": 0.0, "magnetic_order": "none"}, "structure": {"cell": {"a": 4.026}, "sites": [["Pd", "3c", 0, 0.5, 0.5], ["Pb", "1a", 0, 0, 0]], "relaxed_in": "revPBE+D3", "starting_structure": "a measured one from the Crystallography Open Database", "before_relaxation": {"space_group": "Pm-3m", "cell": {"a": 4.014}, "sites": [["Pd", "3c", 0, 0.5, 0.5], ["Pb", "1a", 0, 0, 0]]}}, "measured": ["Measured at an unlisted temperature: a = 4.014 Å (Zeitschrift für Metallkunde 37, 137, 1946; COD 1538795). Cells that old were often given in kX units, and so may be 0.2% too short. The relaxed volume is 0.9% larger."], "notes_on_the_results": {"notes": ["Relaxed Pd₃Pb: space group Pm-3m, 4 atoms in the primitive cell, 16.32 Å³ per atom, 13.39 g/cm³", "Neighbours: Pd has 8 Pd at 2.85 Å and 4 Pb at 2.85 Å [cuboctahedron]. Pb has 12 Pd at 2.85 Å [cuboctahedron].", "Formation energy: −0.324 eV per atom, from fcc Pd (space group Fm-3m) and fcc Pb (space group Fm-3m).", "Magnetism: no moments. No lower state came from starting with parallel spins.", "Band gap (revPBE+D3): none, as the valence and conduction bands overlap, by at least 0.48 eV. The density of states at the Fermi level, averaged over about 0.1 eV, is 0.20 per eV per atom."]}, "run_times": {"this_calculation": ["revPBE+D3 single point, 4 runs (4 atoms): from 2 s (128 k-points, spin-polarised) to 3 s (500 k-points, spin-polarised, light settings) on 4 vCPUs (AMD EPYC), summing to 10 s.", "revPBE+D3 relaxation, 2 runs (4 atoms): 3 s (9×9×9 k-mesh, 5 steps) and 7 s (3,456 k-points, 4 steps) on 4 vCPUs (AMD EPYC).", "revPBE+D3 single point with band energies, 4 runs (4 atoms, 686 k-points): from 3 s (bands at 9 k-points) to 8 s (bands at 385 k-points) on 4 vCPUs (AMD EPYC), summing to 18 s.", "s-dftd3, D3 dispersion energies at several volumes (4 atoms): 1 s on 4 vCPUs (AMD EPYC).", "Together these used 2.6 vCPU-minutes."]}}